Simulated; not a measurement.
{"formula": "CuSbOTe", "space_group": "Pbcm", "property": "Mössbauer parameters", "of": {"nucleus": "121Sb"}, "method": {"name": "r²SCAN", "program": "dft", "known_error": "In our tests its isomer shifts missed 16 measured ones by 0.5 mm/s on average, and its quadrupole couplings missed 83 measured ones of various elements, three of them Sb's, by 10% in the median."}, "notes": ["The parameters are for atoms at rest. Velocities are for the γ ray of 37.13 keV. The coupling is eQVzz, for the ground level's tabulated quadrupole moment Q of −543 mb (Stone, IAEA, INDC(NDS)-0833, 2021). A site's number counts its element's sites in the structure's order.", "The isomer shift is against InSb, from the density at the nucleus by a straight line that is fitted to the measured shifts of 16 sites. In our tests that line put InSb itself at +0.47 mm/s, and not at zero. How well it ranks similar crystals hasn't been tested.", "Spin–orbit coupling is left out, which can move the gradients at and beside Sb and Te. In our tests it moved some heavy elements' by next to nothing, and Bi's in Bi₂Se₃ by over half.", "The remaining notes are on the crystal's structure and ground state.", "r²SCAN puts Cu's and Ag's filled d levels too high, so such a compound's gap is typically 0.6 to 1.1 eV too narrow, and can close."], "values": {"sites": {"Sb1": {"isomer_shift_mm_per_s": -6.04, "quadrupole_coupling_mm_per_s": 9.25, "Vzz_1e21_V_per_m2": -21.1, "asymmetry": 0.4, "Vzz_axis": "along a"}, "Sb2": {"isomer_shift_mm_per_s": -6.04, "quadrupole_coupling_mm_per_s": 13.12, "Vzz_1e21_V_per_m2": -29.9, "asymmetry": 0.1, "Vzz_axis": "at 77° to its shortest bond (to O)"}}, "mean_isomer_shift_mm_per_s": -6.04}, "structure": {"cell": {"a": 9.991, "b": 5.767, "c": 11.07}, "sites": [["Cu", "8e", 0.0081, 0.022, 0.1174], ["Sb", "4c", 0.4035, 0.25, 0], ["Sb", "4d", 0.3434, 0.8298, 0.25], ["O", "8e", 0.4751, 0.547, 0.6128], ["Te", "4c", 0.8271, 0.25, 0], ["Te", "4d", 0.178, 0.2466, 0.25]], "relaxed_in": "r²SCAN", "starting_structure": "a calculated one from the Open Quantum Materials Database"}, "ground_state": {"method": "r²SCAN", "program": "dft", "energy_above_hull_meV_per_atom": 112, "magnetic_order": "none"}, "notes_on_the_results": {"notes": ["By Löwdin's projections, Sb1's valence shell holds 1.79 s and 1.92 p electrons, of which the p orbital along the axis of Vzz holds 0.78 electrons, and the two across it 0.57 each on average; Sb2's valence shell holds 1.86 s and 2.23 p electrons, of which the p orbital along the axis of Vzz holds 0.94 electrons, and the two across it 0.65 each on average. These counts move charge from anions to cations, so they compare only between sites with like neighbours, and to about 0.03 electron. In our tests such counts followed large changes of a gradient, but not always those of about 10%. In a few test crystals an s electron was worth about −19 mm/s of shift, and a p electron +1."]}, "run_times": {"this_property": ["r²SCAN single point with electric field gradients, 2 runs (32 atoms): 30 s (90 k-points) and 64 s (168 k-points) on 16 vCPUs (Intel Xeon).", "r²SCAN single point (32 atoms, 160 k-points): 55 s on 16 vCPUs (AMD EPYC).", "Together these used 40 vCPU-minutes."]}}